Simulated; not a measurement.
{"property": "binding of a point defect to a dislocation", "host": "InP", "host_structure": "zinc-blende", "dislocation": "30° Shockley partial", "burgers_vector": "1/6⟨112⟩, 2.41 Å long", "line": "⟨110⟩", "glide_plane": "{111}", "core": "In core", "form": "glide set, with its core atoms paired along the line", "defect": "Ti in place of In", "series": ["Substitutes for In, and its vacancy, at the 30° Shockley partial (In core) in InP, by defect", "Ti in place of In at the dislocations of InP, by dislocation"], "definition": "The defect's energy in the perfect crystal less that at its best place found at the core, each over the same cell without it, so that a positive value means attraction. The defect is defined by the atoms added and removed, and may take any shape. The main value has the Fermi level 65% of the way up each method's own gap, which is about as near to the middle as the clean cores stay neutral in HSE06, and on each side the charge that HSE06 makes stable there, among those found. The cores' own bands keep their filling.", "cell": "A periodic cell of 576 atoms, 16.7 Å long along the line, has two straight dislocations of opposite sign, joined by a ribbon of intrinsic stacking fault. Each lies 20 Å from the nearest other, and the cell was strained to cancel its mean stress, except along the line. The two cores are chemically unlike, and can carry opposite charges, which shifts each one's electrostatic potential. One dislocation takes the defect.", "method": "Plane-wave PAW DFT in our DFT code, at 0 K, with no vibrations or spin–orbit coupling. Every run has a cutoff of 330 eV (the middle of its fade, and below the program's default for many elements) and Gaussian smearing of 0.01 eV. r²SCAN relaxed the structures, at its own lattice. The values in HSE06 and a dielectric-dependent r²SCAN hybrid (10.3% exact exchange, which is 1/ε∞ in r²SCAN) are single points on those. Each supercell's energy follows our DFT code's search for lower electronic states, magnetic ones included. The reference is a perfect supercell of 576 atoms with the same length along the line. Forces are under 0.02 eV/Å, at the k-point (¼, ¼, ¼). Charged cells have Kumagai and Oba's correction, with r²SCAN's static permittivity (a mean of 12.7), and the two cells are aligned by the potential at the atoms farthest from the cores. A charge counts only where our own test finds its carriers bound to the defect, and not spread through the cell or along a core. A carrier that only a hybrid's own relaxation would trap is missed.", "search": "At the core the learned potential PET-MAD made 62 relaxations, from unlike sites and from random leaps. At each charge of the main search another learned potential relaxed 42 starts. DFT relaxed 23 structures: the lowest of those and some sites picked for their strain or bonding, and at other charges its own lowest and some with a bond opened. The perfect crystal was searched likewise, with 4 in DFT.", "known_errors": "This kind of calculation missed its small check against measurements. In Si, r²SCAN binds neutral O 44% and neutral B 90% more strongly than measured, and neutral Au 53% more weakly, though measurements average over sites. A weaker check of sites, mostly against images of nitride alloys, passed with 9 of 10: in eight cases in GaN, AlN and diamond (four from one experiment) r²SCAN puts the solute on the observed side of the core, as its size alone would, and in GaN it picks the dislocation that gathers more Al, but not the one that gathers more Mg. Binding energies in other hosts, and the charge levels, are unchecked. In 15 repeats, a cell with 1.8 times the atoms changed r²SCAN's binding by 0.025 eV (3%) on average, and by up to 0.08 eV (20%) for a charged dopant in GaAs. In 5, a longer line changed it by 0.016 eV (1%) on average. In 29 random cases, two searches from different seeds, one twice as wide and neither with exchanges of atoms, gave main values within 0.05 eV in 25. For a vacancy and an interstitial in SiC they differed by 0.6 and 0.7 eV (19 and 66%). In 6 cases the energy at some charge differed by over 0.1 eV, so the other charges and the levels are less sure. On 67 bindings in 14 semiconductors, r²SCAN in VASP differed by 0.024 eV (2%) on average, and at most by 0.18 eV (43%), for Cu in InP. That leaves out five in which VASP ended in another spin state, and those in which it gave no value. In 58 tests of r²SCAN, PBEsol and RPBE on small cells, these settings gave forces within 0.5% of those at 600 eV with the default cores.", "charge": {"at_the_core": 0, "in_the_perfect_crystal": 0}, "binding_energy_eV": {"r²SCAN": 0.25, "HSE06": 0.23, "dielectric-dependent r²SCAN hybrid": 0.24}, "by_charge": {"+3": {"r²SCAN at the core": "4 P at 2.38–2.44 Å, 0.0 μB, but not stable while the clean core is neutral, so the core itself may hold these carriers", "r²SCAN in the perfect crystal": "not calculated"}, "+2": {"r²SCAN at the core": "4 P at 2.38–2.42 Å, 1.0 μB, but not stable while the clean core is neutral, so the core itself may hold these carriers", "r²SCAN in the perfect crystal": "not calculated"}, "+1": {"r²SCAN at the core": "4 P at 2.36–2.42 Å, 0.0 μB", "r²SCAN in the perfect crystal": "4 P at 2.41–2.42 Å, 0.0 μB", "binding_eV": {"r²SCAN": 0.5, "HSE06": 0.5}}, "0": {"r²SCAN at the core": "4 P at 2.43–2.47 Å, 1.0 μB", "r²SCAN in the perfect crystal": "4 P at 2.46 Å, 1.0 μB", "binding_eV": {"r²SCAN": 0.25, "HSE06": 0.23}}, "−1": {"r²SCAN at the core": "leaves electrons in a band", "r²SCAN in the perfect crystal": "4 P at 2.49 Å, 2.0 μB, and metastable, as freeing carriers to a band gains 0.24 eV"}}, "charge_levels": {"about": "Transitions between the charges that count, in eV above the perfect crystal's valence edge, so with no shallow, hydrogen-like ones. HSE06 has only the charges that r²SCAN makes stable in or near its gap, at the core or in the crystal. The core's are given only within the window in which the clean core stays neutral, as judged by the clean array's bands and by opening a bond to trap two carriers.", "r²SCAN": {"crystal's_gap": 1.03, "in_the_perfect_crystal": {"+1/0": 0.66}, "window": [0.56, 1.01], "at_the_core": {"+1/0": 0.9}, "binding_eV_with_the_Fermi_level_at_the_window's_ends": [0.5, 0.25]}, "HSE06": {"crystal's_gap": 1.36, "in_the_perfect_crystal": {"+1/0": 0.59}, "window": [0.83, 1.33], "at_the_core": {"+1/0": 0.86}, "binding_eV_with_the_Fermi_level_at_the_window's_ends": [0.23]}}, "by_place": {"about": "r²SCAN's binding at each unlike place that it relaxed, with the charge 0 there and in the perfect crystal.", "columns": ["x from the core's middle (Å)", "y", "the clean site's volume (% over the crystal's)", "nearest atoms", "binding (eV)"], "rows": [[-3.2, 0.6, -0.6, "4 P at 2.43–2.47 Å", 0.25], [3.4, 0.6, 0.4, "4 P at 2.44–2.50 Å", 0.23], [-1.1, 4.0, -1.8, "4 P at 2.41–2.46 Å", 0.19], [3.3, 0.5, -3.2, "4 P at 2.45–2.51 Å", 0.18], [-1.0, 4.0, -4.1, "4 P at 2.42–2.48 Å", 0.15], [-10.2, -9.7, 0.1, "4 P at 2.46–2.47 Å", 0.0, "between the dislocations"], [0.0, 0.8, 5.0, "3 P + 1 In at 2.41–2.86 Å", -0.34], [0.2, 0.8, 4.2, "3 P + 1 In at 2.41–2.88 Å", -0.34]]}, "structures_in_r²SCAN": {"about": "Of the main states. Atoms are given in Å from the guest, with z along the line, and at the core y normal to {111}. The crystal's nearest neighbours are 2.56 Å apart. A Löwdin charge depends on its basis, and suits only a comparison of the two places.", "clean_core": {"period_ang": 8.35, "in_8.35_ang_of_line": {"rings_of_3_4_5_or_7_atoms": {"5": 3}, "atoms_without_their_four_usual_neighbours": {"In bonded to 1 In and 3 P": 2}}, "shortest_and_longest_bonds_ang": {"In–P": [2.51, 2.65], "In–In": [2.8, 2.8]}, "least_and_greatest_bond_angle_deg": [89, 128]}, "at_the_core": {"ang_from_the_core's_middle": 3.3, "side": "the extra half-plane's (compressed)", "clean_site's_Voronoi_volume_percent_over_the_crystal's": -0.6, "clean_site's_neighbours": {"P": 4}, "nearest_atoms": "4 P at 2.43–2.47 Å", "ang_off_its_site": 0.07, "host_atoms_that_moved_over_0.3_bonds": 0, "Lowdin_charge_e": 0.91, "moment_added_to_the_cell_muB": 1.0, "guest's_Hirshfeld_moment_muB": 0.86, "atoms": ["Ti 0.00 0.00 0.00", "P 0.92 -0.92 2.05", "P 1.23 -0.73 -1.99", "P -2.32 -0.83 0.13", "P -0.23 2.46 -0.15", "In 1.44 -3.29 -1.64", "In 3.20 0.21 2.39", "In 2.11 3.45 -0.31", "In -2.22 -3.39 0.36", "In -0.10 -0.03 -4.12", "In -3.63 -0.01 -1.94", "In -1.39 3.35 1.96", "In -0.13 -0.06 4.22", "In -3.64 -0.03 2.17", "In -1.41 3.39 -2.21", "In 1.42 -3.40 2.53", "In 3.36 0.21 -3.12", "P 3.27 2.69 1.78"]}, "in_the_perfect_crystal": {"nearest_atoms": "4 P at 2.46 Å", "ang_off_its_site": 0.0, "host_atoms_that_moved_over_0.3_bonds": 0, "Lowdin_charge_e": 0.94, "moment_added_to_the_cell_muB": 1.0, "guest's_Hirshfeld_moment_muB": 0.85, "relaxation_volume_from_the_cell's_pressure_ang3": -6.0, "atoms": ["Ti 0.00 0.00 0.00", "P -2.32 -0.83 0.02", "P 0.01 2.46 -0.02", "P 1.14 -0.83 2.02", "P 1.16 -0.80 -2.02", "In 1.20 -3.38 -2.07", "In 3.58 0.00 2.07", "In -3.59 0.00 -2.07", "In -1.19 3.38 2.07", "In 1.20 -3.39 2.09", "In 3.60 0.00 -2.09", "In -2.41 -3.40 0.01", "In -3.60 -0.01 2.08", "In -1.20 3.40 -2.08", "In 2.40 3.40 -0.01", "In 0.00 -0.01 4.16", "In 0.01 0.00 -4.16"]}}, "run_times": ["r²SCAN relaxation of the host alone in the dipole's cell, with a search for lower electronic states, in our DFT code (576 atoms): 53 s on one H100.", "a search of a defect's sites and shapes, with the learned potential PET-MAD, 2 runs (576 atoms): 232 to 284 s each on 16 vCPUs (AMD EPYC).", "r²SCAN relaxation of the defect in the dipole's cell, with a search for lower electronic states, in our DFT code, 23 runs (576 atoms): 93 to 239 s each on one H100.", "relaxations with a learned potential, and not DFT, 8 runs (576 atoms): 2 to 9 s each on one shared H100.", "r²SCAN relaxation of the host after the guest has left, in the dipole's cell, with a search for lower electronic states, in our DFT code (576 atoms): 79 s on one H100.", "HSE06 single point of the defect in the dipole's cell, with a search for lower electronic states, in our DFT code, 3 runs (576 atoms): 151 to 365 s each on one H100.", "HSE06 single point of the host alone in the dipole's cell, with a search for lower electronic states, in our DFT code (576 atoms): 116 s on one H100.", "r²SCAN relaxation of carriers that the clean core traps, in the dipole's cell, with a search for lower electronic states, in our DFT code, 2 runs (576 atoms): 49 to 128 s each on one H200.", "HSE06 single point of carriers that the clean core traps, in the dipole's cell, with a search for lower electronic states, in our DFT code (576 atoms): 108 s on one H200.", "dielectric-dependent r²SCAN hybrid single point of the defect in the dipole's cell, with a search for lower electronic states, in our DFT code (576 atoms): 300 s on one H100.", "dielectric-dependent r²SCAN hybrid single point of the host alone in the dipole's cell, with a search for lower electronic states, in our DFT code (576 atoms): 146 s on one H200.", "r²SCAN relaxation of the host alone in the perfect supercell, with a search for lower electronic states, in our DFT code (576 atoms): 46 s on one H100.", "r²SCAN relaxation of the defect in the perfect supercell, with a search for lower electronic states, in our DFT code, 4 runs (576 atoms): 92 to 191 s each on one H100.", "HSE06 single point of the defect in the perfect supercell, with a search for lower electronic states, in our DFT code, 3 runs (576 atoms): 146 to 676 s each on one H100.", "HSE06 single point of the host alone in the perfect supercell, with a search for lower electronic states, in our DFT code (576 atoms): 111 s on one H200.", "dielectric-dependent r²SCAN hybrid single point of the defect in the perfect supercell, with a search for lower electronic states, in our DFT code (576 atoms): 590 s on one H100.", "dielectric-dependent r²SCAN hybrid single point of the host alone in the perfect supercell, with a search for lower electronic states, in our DFT code (576 atoms): 148 s on one H200."]}